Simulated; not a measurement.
{"formula": "HfRu5Ga4", "space_group": "P4/mmm", "property": "electric field gradients and quadrupole couplings", "method": {"name": "r²SCAN", "program": "dft", "known_error": "In our tests on 74 crystals, none a known magnet or with a U, 83 quadrupole couplings lay typically 10% from the measured ones, but small ones can be far off, and in four salts with nearly degenerate d orbitals Fe's Mössbauer splittings were mostly 1.6 to 3 times too large."}, "notes": ["The gradients are for atoms at rest. Vzz is the tensor's principal value of largest size. A coupling is the size of eQVzz/h, for the isotope's tabulated quadrupole moment Q (Stone, IAEA, INDC(NDS)-0833, 2021). A site's number counts its element's sites in the structure's order.", "Spin–orbit coupling is left out, which can move the gradients at and beside Hf. In our tests it moved some heavy elements' by next to nothing, and Bi's in Bi₂Se₃ by over half.", "The gradients are those of the magnetic state, whose order, uneven filling of the orbitals or slight distortion can give a site a gradient or an asymmetry that the structure's symmetry forbids. Where it makes a site's atoms differ, the largest is given. An NQR line leaves out the hyperfine field of that order, which would split it.", "The remaining notes are on the crystal's structure and ground state.", "The magnetic orders were compared without spin–orbit coupling, which is strong on Ru, and can change which is lowest."], "caution": "Some of these results are doubtful; see the notes after them.", "values": {"sites": {"Hf": {"Vzz_1e21_V_per_m2": 4.99, "asymmetry": 0.0, "isotope": "177Hf", "quadrupole_coupling_size_MHz": 407, "highest_NQR_line_MHz": 87.2}, "Ru1": {"Vzz_1e21_V_per_m2": -2.48, "asymmetry": 0.0, "isotope": "101Ru", "quadrupole_coupling_size_MHz": 27.6, "highest_NQR_line_MHz": 8.28}, "Ru2": {"Vzz_1e21_V_per_m2": -0.36, "asymmetry": 0.0, "isotope": "101Ru", "quadrupole_coupling_size_MHz": 4.05, "highest_NQR_line_MHz": 1.22}, "Ru3": {"Vzz_1e21_V_per_m2": -2.48, "asymmetry": 0.0, "isotope": "101Ru", "quadrupole_coupling_size_MHz": 27.6, "highest_NQR_line_MHz": 8.27}, "Ga1": {"Vzz_1e21_V_per_m2": -1.24, "asymmetry": 0.0, "Vzz_axis": "along c (towards a neighbouring Ga)", "isotope": "69Ga", "quadrupole_coupling_size_MHz": 5.12, "highest_NQR_line_MHz": 2.56}, "Ga2": {"Vzz_1e21_V_per_m2": 0.21, "asymmetry": 0.0, "Vzz_axis": "along c (towards a neighbouring Ga)", "isotope": "69Ga", "quadrupole_coupling_size_MHz": 0.878, "highest_NQR_line_MHz": 0.439}}}, "structure": {"cell": {"a": 3.08, "c": 14.961}, "sites": [["Hf", "1a", 0, 0, 0], ["Ru", "1d", 0.5, 0.5, 0.5], ["Ru", "2h", 0.5, 0.5, 0.1095], ["Ru", "2h", 0.5, 0.5, 0.3043], ["Ga", "2g", 0, 0, 0.2066], ["Ga", "2g", 0, 0, 0.4017]], "relaxed_in": "r²SCAN", "starting_structure": "a calculated one from the Alexandria database"}, "ground_state": {"method": "r²SCAN", "program": "dft", "energy_above_hull_meV_per_atom": 55, "magnetic_order": "ferromagnetic", "kind_of_order_is_decided_in_this_method": false}, "notes_on_the_results": {"notes": ["At Ga2, a coarser mesh of k-points changes the gradient by 10%.", "By Löwdin's projections, Ga1's p orbital along the axis of Vzz holds 0.77 electrons, and the two across it 0.72 each on average; Ga2's p orbital along the axis of Vzz holds 0.72 electrons, and the two across it 0.72 each on average. These counts move charge from anions to cations, so they compare only between sites with like neighbours, and to about 0.03 electron. In our tests an imbalance of under 0.2 electron followed the gradient poorly.", "At Hf, Ru1, Ru2 and Ru3, a coarser mesh of k-points may change the gradient by up to a quarter, or by 0.04 × 10²¹ V/m² where it is small.", "The remaining notes are on the crystal's structure and ground state.", "The magnetic order is undecided, since the lowest states are too close to rank with confidence. DFT often gives a metal weak moments that the real one lacks, so this one's may not be real."]}, "run_times": {"this_property": ["r²SCAN single point with electric field gradients, 2 runs (10 atoms, spin-polarised): 60 s (1,350 k-points) and 71 s (2,704 k-points) on 16 vCPUs (AMD EPYC).", "r²SCAN single point (10 atoms, 676 k-points, spin-polarised): 29 s on 16 vCPUs (AMD EPYC).", "Together these used 43 vCPU-minutes."]}}